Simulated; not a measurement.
{"formula": "Li3SrP2", "space_group": "C2/m", "property": "refractive index and optical absorption", "method": {"name": "r²SCAN by independent particles, moved to HSE06's gap, without excitons, local fields, phonons or spin–orbit coupling", "program": "dft", "known_error": "In our tests on 54 crystals with direct gaps over 1.2 eV, it missed the refractive index measured below the gap by 3% on average, while Abbe numbers were about a quarter too high, and absorption near the edge was often only half the measured."}, "notes": ["Local fields, which are strong in a molecule or a molecular ion, would lower the index most along its bonds, and can halve the birefringence.", "Coordinates of k are in the reciprocal axes of the conventional cell."], "caution": "Some of these results are doubtful; see the notes after them.", "values": {"refractive_index_at_long_wavelengths": 2.71, "electronic_permittivity": 7.32, "refractive_index_at_589_nm": 3.08, "refractive_index_at_589_nm_by_polarisation": {"at 3° from a": 3.0, "along b": 3.04, "nearly perpendicular to the ab plane": 3.21}, "birefringence_at_long_wavelengths": 0.202, "birefringence_at_589_nm": 0.204, "abbe_number": null, "onset_of_direct_absorption_at_1_per_μm_eV": 1.79, "onset_above_band_gap_eV": 0.91, "onset_of_direct_absorption_at_10_per_μm_eV": 2.8, "direct_absorption_at_589_nm_per_μm": 5.0, "efficiency_of_an_ideal_solar_cell_0.5_μm_thick_by_direct_absorption_percent": 12.2}, "structure": {"cell": {"a": 15.088, "b": 4.236, "c": 7.612, "beta": 115.45}, "sites": [["Li", "4i", 0.0314, 0, 0.3514], ["Li", "4i", 0.3171, 0, 0.5485], ["Li", "4i", 0.3929, 0, 0.2949], ["Sr", "4i", 0.1496, 0, 0.0766], ["P", "4i", 0.1811, 0, 0.6738], ["P", "4i", 0.4841, 0, 0.8414]], "relaxed_in": "r²SCAN", "starting_structure": "a calculated one from the Alexandria database"}, "ground_state": {"method": "r²SCAN", "program": "dft", "energy_above_hull_meV_per_atom": 11, "magnetic_order": "none"}, "notes_on_the_results": {"notes": ["Every transition is moved up by 0.32 eV, which makes the least direct gap 1.37 eV, as in HSE06. The band gap in HSE06 is 0.88 eV, and without phonons nothing is absorbed between the two.", "The transition across r²SCAN's least direct gap, at a point near k = (0.6, 0, −0.53), is weak: its Kane energy 2|p|²/m is 0.09 eV, as a mean over polarisations. The first transition at that point whose mean Kane energy is 1 eV or more lies 1.76 eV higher.", "Direct absorption that is under 1 per μm, but can still matter in a thick piece, begins at the least direct gap of 1.37 eV.", "Some polarisation reaches 1 per μm at 1.75 eV, and at 1.87 eV all of them do, a spread of 0.12 eV. The first polarisation lies along b and the last nearly perpendicular to the bc plane, 90° apart.", "Up to 8 eV, the mean ε₂, smoothed by 0.1 eV, has peaks of 10 at 3.7 eV and 10 at 4.7 eV.", "Light of 589 nm lies above the direct gap, so the index there is the real part of a complex one, which we haven't tested and which can change fast with the wavelength. The mean index rises by 0.0975 from 656 to 486 nm, for an Abbe number of 21.4, which doesn't count, since the crystal absorbs at or near those wavelengths.", "Sunlight (AM1.5G) offers 52.1 mA/cm² above the band gap of 0.88 eV, of which a film 500 nm thick on a mirror, with no reflection at its front, absorbs 23.4 by direct transitions. With only the radiative loss of a perfect absorber with that gap, a film's efficiency would be 12.2%. With so indirect a gap a real film also absorbs with a phonon's help, as silicon does, and could be far more efficient.", "The onsets share the error of HSE06's gap. In our tests on 27 semiconductors to which it gave under 1 eV, HSE06 missed the measured gap by 0.2 eV on average.", "The remaining notes are on the crystal's structure and ground state.", "At its size, the gap in r²SCAN is typically 20 to 40% too narrow, by our tests, and can be under half the real one."]}, "run_times": {"this_property": ["HSE06 single point with band energies (12 atoms, 80 k-points, bands at 7 k-points): 20 s on 16 vCPUs (AMD EPYC).", "r²SCAN single point with independent-particle optics (12 atoms, 144 k-points, 83 bands, k·p interpolation between the k-points): 35 s on 4 vCPUs (AMD EPYC).", "r²SCAN single point with independent-particle optics (12 atoms, 144 k-points, 1 k-point for the optics, 27 empty bands): 14 s on 4 vCPUs (AMD EPYC).", "Together these used 8.6 vCPU-minutes."]}}